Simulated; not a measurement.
{"formula": "Cu6ZrWS8", "space_group": "F-43m", "property": "band gap", "method": {"name": "HSE06, without phonons or spin–orbit coupling, but for the values that name the coupling", "program": "dft", "known_error": "In our tests on nine compounds of Cu with an early transition metal, HSE06 was usually too wide, by 0.3 eV on average, and in two such oxides of Ag it was within 0.25."}, "notes": ["Whether the gap is direct is left open, since the calculated cell is nearly 8 copies of a smaller one, whose bands it folds together.", "The change that spin–orbit coupling makes to the gap is from HSE06 made self-consistent with it."], "structure": {"cell": {"a": 10.996}, "sites": [["Cu", "24f", 0.2539, 0, 0], ["Zr", "4a", 0, 0, 0], ["W", "4b", 0.5, 0.5, 0.5], ["S", "16e", 0.1258, 0.1258, 0.1258], ["S", "16e", 0.6185, 0.6185, 0.6185]], "relaxed_in": "r²SCAN", "starting_structure": "a calculated one, made by putting other elements into a structure from the Materials Project or the Crystallography Open Database and relaxing it with the learned potential PET-OMat"}, "values": {"band_gap_eV": 2.18, "gap_type": null, "least_direct_gap_eV": null, "band_gap_with_spin_orbit_eV": 2.13}, "ground_state": {"method": "r²SCAN", "program": "dft", "energy_above_hull_meV_per_atom": 32, "band_gap_eV": 1.45, "band_gap_with_spin_orbit_eV": 1.39, "magnetic_order": "none"}, "run_times": {"this_property": ["HSE06 single point with band energies (16 atoms, 4×4×4 k-mesh, bands at 1 k-point): 57 s on 16 vCPUs (AMD EPYC).", "HSE06 single point (16 atoms, 16 k-points): 17 s on 16 vCPUs (AMD EPYC).", "HSE06+SOC single point (16 atoms, 16 k-points): 96 s on 16 vCPUs (AMD EPYC).", "Together these used 45 vCPU-minutes."]}}